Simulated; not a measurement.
{"formula": "Ti3TeS8", "space_group": "R-3m", "property": "orbital make-up of the electronic states", "method": {"name": "r²SCAN+rVV10, with Löwdin's projections of the states", "program": "our DFT code", "known_error": "In our tests on 61 crystals, our DFT code and VASP agreed within 0.05 eV on a centre and 1 point on a share nine times in ten, but another choice of orbitals often changes a share by 10 to 60% of itself, and typically moves a centre by 0.1 eV, or by 0.3 for an early metal's d and 0.7 for a metal's p."}, "notes": ["Our DFT code projects the states on free atoms' orbitals, made orthogonal by Löwdin's method, and our own script averages over energy, so counts and shares are approximate.", "A shell's centre is the mean energy of the middle 80% of its filled states, over all its element's atoms, and its marks are the means around their 10% and 90% points. Its count includes its share of the bonds, so a formally empty shell has one too.", "Energies are from the valence-band top, and states are counted down to −17 eV. A shell may have gaps between its marks, so its centre is a mean and needn't be a level. Weight in a distant band can pull a mark far out, and the centre too.", "The shares of the highest filled and the lowest empty state are means over any states that are degenerate with them. Those within 0.3 eV can differ, since a flatter band nearby can outweigh that state.", "The rest of the states lies in shells that aren't named, such as most elements' outer s, or in no orbital, as between the atoms. Most metals' empty p shells aren't projected on, so their neighbours' counts and shares take in part of that weight.", "These states are calculated without spin–orbit coupling, which would split Te 5p.", "The remaining notes are on the crystal's structure and ground state.", "Without spin–orbit coupling, a narrow gap in r²SCAN+rVV10 of a compound of Sb, Te, Hg or Tl can be too wide as well as too narrow."], "structure": {"cell": {"a": 7.069, "c": 17.687}, "sites": [["Ti", "9d", 0.5, 0, 0.5], ["Te", "3b", 0, 0, 0.5], ["S", "6c", 0, 0, 0.2442], ["S", "18h", 0.1582, 0.8418, 0.0871]], "relaxed_in": "r²SCAN+rVV10", "starting_structure": "a calculated one from the Alexandria database"}, "values": {"filled_shells": {"Ti 3d": {"electrons_per_atom": 2.6, "centre_eV": null, "lower_mark_eV": null, "upper_mark_eV": -1.0}, "Te 5s": {"electrons_per_atom": 1.9, "centre_eV": -11.47, "lower_mark_eV": -15.3, "upper_mark_eV": -1.2}, "Te 5p": {"electrons_per_atom": 2.9, "centre_eV": null, "lower_mark_eV": null, "upper_mark_eV": -3.5}, "S 3p": {"electrons_per_atom": 4.6, "centre_eV": -2.67, "lower_mark_eV": -4.9, "upper_mark_eV": -0.9}}, "shares_within_0.3_eV_of_the_valence_band_top_percent": {"S 3p": 61, "Ti 3d": 27, "Te 5s": 9, "Te 5p": 1, "the rest": 2}, "shares_within_0.3_eV_of_the_conduction_band_bottom_percent": {"Ti 3d": 81, "S 3p": 14, "the rest": 5}, "shares_of_the_highest_filled_state_percent": {"S 3p": 47, "Ti 3d": 39, "Te 5s": 12, "the rest": 2}, "shares_of_the_lowest_empty_state_percent": {"Ti 3d": 86, "S 3p": 10, "the rest": 5}}, "ground_state": {"method": "r²SCAN+rVV10", "program": "our DFT code", "energy_above_hull_meV_per_atom": 60, "magnetic_order": "none"}, "notes_on_the_results": {"notes": ["Part of Ti 3d lies far down, among the s bands, which pull its lower mark down to −7.9 eV, and can pull its centre too, which comes out at −2.89 eV, so neither is given as a value.", "Part of Te 5p lies far down, among the s bands, which pull its lower mark down to −13.0 eV, and can pull its centre too, which comes out at −6.49 eV, so neither is given as a value.", "The remaining notes are on the crystal's structure and ground state.", "The crystal's relaxation began in space group C2/m with 12 atoms in the primitive cell, and ended within 0.03 Å of the higher symmetry of space group R-3m."]}, "run_times": {"this_property": ["Our DFT code, r²SCAN+rVV10 single point with density of states (12 atoms, 6×6×6 k-mesh, 11×11×11 k-mesh for the density of states): 41 s on 16 vCPUs (AMD EPYC)."]}}